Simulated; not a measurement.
{"formula": "Zr4CoSi", "space_group": "I422", "property": "relaxed structure and formation energy", "method": {"name": "r²SCAN", "program": "dft", "known_error": "On magnetic metals in our tests, it missed measured formation enthalpies by 0.08 eV per atom and volumes by 2% on average. Its competing phases and elements may have used any of our builds. Put on one zero, their energies agreed within 0.13 meV per atom in nine of ten, but about one magnetic run in fifty ended in another state."}, "notes": ["A learned potential took the relaxation's first steps, and DFT finished it. No distortion of lower symmetry was looked for, except any that an order of spins or orbitals brings, so the crystal may be unstable against one.", "The hull is built from a list of measured and predicted phases of these elements, in the same method. Most of those were relaxed by a learned potential and then loosely by DFT, which in a few left the potential's cell as it was.", "In our tests the cohesive energies of 22 transition metals missed by 0.4 eV per atom on average, and a compound carries its elements' errors in proportion.", "The states at the Fermi level are averaged over about 0.1 eV.", "The formation energy is relative to ω-Zr (lower in r²SCAN than its usual form), ferromagnetic fcc Co (lower in r²SCAN than its usual form) and diamond Si.", "Our list of phases has no other structure of this formula, so none was compared.", "r²SCAN puts the magnetic metals Cr, Fe and Co too low in energy beside many of their compounds, so one that has been made can seem unstable, most of all where that element is among its competing phases. In our tests, the formation energies of CoSb, Co₂P, Zr₂Co, HfCo₂, FeGe, FeSi and Cr₃Si lay about 0.1 to 0.2 eV per atom above measured ones, but those of Pt's alloys with Cr or Fe (CrPt₃, FePt, FePt₃ and Fe₃Pt) lay about as far below.", "r²SCAN can give a metal moments that are too large, or that the real one lacks, and can choose the wrong order."], "structure": {"cell": {"a": 6.491, "c": 5.424}, "sites": [["Zr", "8j", 0.1626, 0.6626, 0.25], ["Co", "2a", 0, 0, 0], ["Si", "2b", 0, 0, 0.5]], "relaxed_in": "r²SCAN", "before_relaxation": {"source": "a calculated one from the Alexandria database", "space_group": "I422", "cell": {"a": 6.548, "c": 5.286}, "sites": [["Zr", "8j", 0.1617, 0.6617, 0.25], ["Co", "2a", 0, 0, 0], ["Si", "2b", 0, 0, 0.5]]}}, "values": {"formation_energy_eV_per_atom": -0.462, "energy_above_hull_meV_per_atom": 57, "cohesive_energy_eV_per_atom": 5.82, "band_gap_eV": 0.0, "states_at_fermi_level_per_eV_per_atom": 0.68, "unenhanced_sommerfeld_coefficient_mJ_per_K2_per_mol_of_atoms": 1.6, "density_g_per_cm3": 6.57, "volume_Å3_per_atom": 19.04, "magnetic_order": "antiferromagnetic", "kind_of_order_is_decided_in_this_method": true, "net_moment_μB_per_formula_unit": 0.0, "dimensions_of_bonding": 3, "is_polar": false, "nearest_neighbours_Å": {"Co–Si": 2.71, "Zr–Co": 2.78}, "neighbours": {"Zr": "2 Co at 2.78 Å, 2 Si at 2.78 Å and 11 Zr (1 at 2.99, 2 at 3.15 and 8 at 3.44 Å)", "Co": "2 Si at 2.71 Å and 8 Zr at 2.78 Å", "Si": "2 Co at 2.71 Å and 8 Zr at 2.78 Å"}, "lowest_mixture_of_other_formulas": [{"formula": "Zr2Si", "space_group": "I4/mcm", "share_of_atoms": 0.5, "formation_energy_eV_per_atom": -0.827, "structure_is_from": "the Materials Project"}, {"formula": "ZrCo", "space_group": "Pm-3m", "share_of_atoms": 0.333, "formation_energy_eV_per_atom": -0.318, "structure_is_from": "the Materials Project"}, {"formula": "Zr", "share_of_atoms": 0.167}], "energy_above_that_mixture_meV_per_atom": 57}, "run_times": {"relaxation_and_ground_state": ["The learned potential PET-OMat, first guess at the structure, which DFT may not use (6 atoms): 8 s on 4 vCPUs (AMD EPYC).", "r²SCAN single point, 8 runs: from 9 s (6 atoms, 5×5×5 k-mesh, spin-polarised) to 64 s (12 atoms, 144 k-points, spin-polarised, light settings) on 4 vCPUs (Intel Xeon), summing to 4.1 min.", "r²SCAN single point, 5 runs (spin-polarised): from 12 s (24 atoms, 72 k-points, light settings) to 50 s (24 atoms, 192 k-points) on 16 vCPUs, summing to 2.6 min.", "r²SCAN relaxation, 3 runs (spin-polarised): from 19 s (12 atoms, 192 k-points, 5 steps) to 63 s (24 atoms, 5×5×5 k-mesh, 4 steps) on 16 vCPUs, summing to 1.7 min.", "r²SCAN single point with band energies (24 atoms, 192 k-points, bands at 59 k-points, spin-polarised): 2.1 min on 16 vCPUs (Intel Xeon).", "Together these used 2.0 vCPU-hours."]}}